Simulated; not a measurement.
{"formula": "BaPdZn6", "space_group": "P4/mmm", "property": "electric field gradients and quadrupole couplings", "method": {"name": "r²SCAN", "program": "our DFT code", "known_error": "In our tests on 74 crystals, 83 quadrupole couplings of various elements lay typically 10% from the measured ones, and within 25% four times in five, though small ones can be far off."}, "notes": ["The gradients are for atoms at rest. Vzz is the tensor's principal value of largest size. A coupling is the size of eQVzz/h, for the isotope's tabulated quadrupole moment Q (Stone, IAEA, INDC(NDS)-0833, 2021). A site's number counts its element's sites in the structure's order.", "The gradient at Pd is what is left of large parts that cancel. In our repeats of gradients over 0.3 × 10²¹ V/m² that passed our other checks, our DFT code's and VASP's sizes differed by over a quarter at 3 of 36 sites of Pd and 12 of 55 of Pt."], "caution": "Some of these results are doubtful; see the notes after them.", "values": {"sites": {"Ba": {"Vzz_1e21_V_per_m2": -1.39, "asymmetry": 0.0, "isotope": "137Ba", "quadrupole_coupling_size_MHz": 7.9, "highest_NQR_line_MHz": 3.95}, "Pd": {"Vzz_1e21_V_per_m2": 1.95, "asymmetry": 0.0, "isotope": "105Pd", "quadrupole_coupling_size_MHz": 31.1, "highest_NQR_line_MHz": 9.33}, "Zn1": {"Vzz_1e21_V_per_m2": 1.34, "asymmetry": 0.0, "Vzz_axis": "along c (towards a neighbouring Zn)", "isotope": "67Zn", "quadrupole_coupling_size_MHz": 3.95, "highest_NQR_line_MHz": 1.19}, "Zn2": {"Vzz_1e21_V_per_m2": 2.63, "asymmetry": 0.59, "Vzz_axis": "at right angles to c", "isotope": "67Zn", "quadrupole_coupling_size_MHz": 7.75, "highest_NQR_line_MHz": 2.19}}}, "structure": {"cell": {"a": 4.437, "c": 8.083}, "sites": [["Ba", "1a", 0, 0, 0], ["Pd", "1b", 0, 0, 0.5], ["Zn", "2h", 0.5, 0.5, 0.1712], ["Zn", "4i", 0, 0.5, 0.3381]], "relaxed_in": "r²SCAN", "starting_structure": "a calculated one from the Alexandria database"}, "ground_state": {"method": "r²SCAN", "program": "our DFT code", "energy_above_hull_meV_per_atom": 131, "magnetic_order": "none"}, "notes_on_the_results": {"notes": ["At Ba and Pd, a coarser mesh of k-points may change the gradient by up to a quarter, or by 0.04 × 10²¹ V/m² where it is small."]}, "run_times": {"this_property": ["Our DFT code, r²SCAN single point with electric field gradients (8 atoms, 2,366 k-points): 18 s on 16 vCPUs (Intel Xeon).", "Our DFT code, r²SCAN single point with electric field gradients (8 atoms, 1,152 k-points): 50 s on 4 vCPUs (Intel Xeon).", "Together these used 8.1 vCPU-minutes."]}}